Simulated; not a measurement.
{"formula": "Na8CeSi6O18", "space_group": "R-3m", "property": "refractive index and optical absorption", "method": {"name": "r²SCAN by independent particles, moved to HSE06's gap, without excitons, local fields, phonons or spin–orbit coupling", "program": "dft", "known_error": "In our tests on 54 crystals with direct gaps over 1.2 eV, it missed the refractive index measured below the gap by 3% on average, while Abbe numbers were about a quarter too high, and absorption near the edge was often only half the measured."}, "notes": ["r²SCAN misplaces the f levels of Ce, so the transitions from or to them are unreliable.", "The onsets share the error of HSE06's gap. In our three tests on gaps that end in an empty f level, HSE06 without spin–orbit coupling lay 0 to 1.1 eV above the measured optical gap.", "The remaining notes are on the crystal's structure and ground state.", "The gap in r²SCAN is typically 20 to 30% too narrow, by our tests."], "caution": "Some of these results are doubtful; see the notes after them.", "structure": {"cell": {"a": 10.471, "c": 13.319}, "sites": [["Na", "6c", 0, 0, 0.2512], ["Na", "9d", 0.5, 0, 0.5], ["Na", "9e", 0.5, 0, 0], ["Ce", "3a", 0, 0, 0], ["Si", "18h", 0.1497, 0.8503, 0.5666], ["O", "18g", 0.2511, 0, 0.5], ["O", "18h", 0.0943, 0.9057, 0.1075], ["O", "18h", 0.1141, 0.8859, 0.675]], "relaxed_in": "r²SCAN", "starting_structure": "a measured one from the Crystallography Open Database"}, "values": {"refractive_index_at_long_wavelengths": 1.59, "electronic_permittivity": 2.53, "refractive_index_at_589_nm": 1.61, "birefringence_at_long_wavelengths": 0.007, "birefringence_at_589_nm": 0.005, "abbe_number": 42, "onset_of_direct_absorption_at_1_per_μm_eV": 4.1, "onset_above_band_gap_eV": 0.16, "onset_of_direct_absorption_at_10_per_μm_eV": 4.68, "direct_absorption_at_589_nm_per_μm": 0, "efficiency_of_an_ideal_solar_cell_0.5_μm_thick_by_direct_absorption_percent": 0.0}, "ground_state": {"method": "r²SCAN", "program": "dft", "energy_above_hull_meV_per_atom": 12, "magnetic_order": "none"}, "notes_on_the_results": {"notes": ["Every transition is moved up by 1.69 eV, which makes the least direct gap 3.95 eV, as in HSE06. That is also its band gap.", "The transition across r²SCAN's least direct gap, at Γ, is forbidden or nearly so: its Kane energy 2|p|²/m is under 0.01 eV. The first transition at that point whose mean Kane energy is 1 eV or more lies 2.79 eV higher.", "Some polarisation reaches 1 per μm at 4.07 eV, and at 4.23 eV all of them do, a spread of 0.16 eV. By axis, it is first reached at 4.07 eV across c and 4.23 eV along c. In between, the strongest absorption falls back to 1.5 per μm, at 4.20 eV.", "Up to 11 eV, the mean ε₂, smoothed, has peaks of 0.77 at 4.8 eV and 1.0 at 6.4 eV.", "Spin–orbit coupling, which is left out, narrows the band gap by 0.08 eV, and may move the onsets by as much."]}, "run_times": {"this_property": ["HSE06 single point with band energies (33 atoms, 3×3×3 k-mesh, bands at 3 k-points): 2.4 min on 16 vCPUs (AMD EPYC).", "r²SCAN single point with independent-particle optics, 2 runs (33 atoms, 54 k-points): 43 s (1 k-point for the optics, 58 empty bands) and 16 min (105 empty bands) on 4 vCPUs (AMD EPYC).", "Together these used 1.8 vCPU-hours."]}}